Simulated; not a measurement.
{"material": "amorphous Hf₅₄Zr₂₇Y₁₀Si₉ oxide", "nominal_atomic_percent": {"Hf": 18.31, "O": 66.1, "Si": 3.05, "Y": 3.39, "Zr": 9.15}, "how_its_cells_were_made": "The learned potential PET-MAD-S 1.6 cooled 6 melts of about 100 atoms (starting temperature 4000 to 4500 K) at 89 to 99 K/ps, with its pressure corrected to DFT's, to 45% of their starting temperature, and then to 300 K in a few ps. VASP, in r²SCAN+rVV10 without spin, then relaxed each glass's atoms and volume at 0 K. Springs kept the hot anions from pairing. So fast a quench leaves more disorder than a real glass has, and the composition may really crystallise or unmix.", "cell": "Number 3 of 6. One cell's values scatter about the glass's.", "atoms_in_the_cell": {"Hf": 19, "O": 67, "Si": 3, "Y": 2, "Zr": 10}, "structure": {"method": "A learned potential's quench, last relaxed in r²SCAN+rVV10 by our DFT code.", "cubic_cell_side_angstrom": 10.74, "positions_angstrom": {"Hf": [[2.07, 10.43, 8.31], [6.28, 10.15, 4.58], [6.57, 6.75, 10.06], [5.02, 9.38, 7.58], [2.96, 5.72, 0.14], [0.12, 3.51, 5.6], [9.64, 10.01, 2.95], [10.09, 2.44, 2.06], [9.91, 8.4, 10.13], [4.74, 8.84, 2.0], [10.28, 6.62, 4.6], [1.28, 0.29, 0.67], [3.67, 0.91, 4.75], [5.47, 3.58, 5.78], [8.32, 4.45, 7.7], [6.62, 7.12, 5.41], [8.07, 1.93, 5.11], [7.83, 1.2, 8.18], [4.9, 0.91, 10.03]], "O": [[5.75, 10.05, 0.64], [3.06, 1.4, 0.48], [3.51, 4.05, 1.27], [6.82, 8.94, 6.33], [1.21, 4.51, 10.48], [0.65, 7.74, 5.86], [8.83, 6.69, 0.48], [0.02, 8.31, 3.16], [10.21, 7.79, 8.25], [6.11, 7.26, 1.21], [4.51, 9.83, 5.63], [1.53, 1.7, 8.74], [6.95, 2.83, 6.99], [8.14, 0.37, 6.4], [10.04, 5.05, 8.7], [0.32, 0.67, 2.5], [8.64, 7.73, 5.01], [3.22, 7.88, 3.53], [0.57, 7.33, 0.41], [1.85, 5.95, 2.02], [4.4, 4.41, 7.29], [9.55, 5.96, 2.85], [3.39, 2.17, 3.0], [7.05, 5.99, 3.73], [10.16, 10.39, 4.87], [8.3, 1.56, 1.36], [6.1, 8.33, 3.66], [0.19, 1.91, 0.23], [4.91, 4.63, 3.93], [8.76, 2.82, 9.16], [0.99, 9.77, 9.86], [3.2, 0.81, 6.89], [0.95, 5.05, 4.62], [9.92, 9.94, 0.82], [7.06, 3.5, 4.27], [0.53, 10.4, 6.99], [7.95, 0.34, 3.81], [6.75, 4.46, 1.71], [4.27, 2.44, 8.98], [3.84, 10.15, 9.28], [2.1, 10.16, 4.79], [6.94, 1.37, 10.06], [1.2, 3.93, 7.39], [3.52, 7.54, 0.88], [2.5, 6.26, 6.46], [5.6, 7.67, 8.52], [4.77, 10.52, 3.25], [8.9, 10.5, 9.06], [2.29, 6.3, 8.98], [4.71, 7.27, 6.08], [5.38, 2.25, 0.96], [2.97, 8.75, 7.46], [7.78, 8.53, 10.04], [6.88, 5.44, 6.51], [3.55, 2.91, 5.48], [6.0, 0.23, 8.21], [9.75, 5.37, 6.2], [9.64, 2.68, 4.09], [5.71, 1.45, 5.14], [0.7, 3.79, 2.33], [2.59, 9.78, 1.64], [9.34, 2.78, 6.68], [4.7, 5.74, 9.88], [7.3, 4.95, 9.46], [8.01, 9.14, 2.09], [9.31, 3.91, 0.76], [1.16, 1.75, 5.34]], "Si": [[6.4, 4.59, 3.26], [0.82, 0.17, 5.46], [3.86, 2.46, 1.46]], "Y": [[2.64, 4.35, 3.38], [9.29, 9.22, 6.7]], "Zr": [[0.73, 6.21, 7.58], [7.87, 7.17, 2.23], [2.81, 8.12, 5.5], [1.77, 8.01, 2.05], [4.05, 6.27, 7.87], [0.17, 3.21, 9.38], [2.97, 2.72, 7.55], [10.62, 5.44, 1.15], [7.45, 3.16, 0.26], [7.78, 10.4, 0.28]]}}, "density": {"method": "The volume that VASP's r²SCAN+rVV10 gave after the learned potential's quench.", "known_error": "It was 4% from the measured density (root mean square) in 45 oxide glasses and dense films.", "g_per_cm3": 7.56}, "thermal_conductivity": {"method": "Calculated by the harmonic theory of Allen and Feldman, in r²SCAN+rVV10 without spin, by our plane-wave PAW DFT code. That relaxed the cell's atoms again at its volume, to 0.003 eV/Å, and found its force constants by perturbation theory, at 500 eV and Γ. They were interpolated to 4×4×4 wavevectors, with the long-ranged forces of the Born charges. A mode's diffusivity sums its couplings to the others by the heat flux, and we gave that sum's delta function a Gaussian's standard deviation of 1.1 meV, which is four spacings of the lower half of the modes. The modes have Bose–Einstein statistics, and the structure is frozen at every temperature. Anharmonicity, the long free paths of sound waves, any electrons' heat and a film's interfaces are left out.", "known_error": "It usually reads low, and it failed its check on films. For about 55 bulk oxide glasses at room temperature, it gave a median 0.8 of the measured value, and 0.65 to 1.1 for eight in ten. About a quarter of those were measured as diffusivities, which we multiplied by our own heat capacities. For 19 oxide and nitride films the median was 0.8 too, but that range was 0.5 to 1.6, and it predicted the changes between one laboratory's films no better than assuming none. In–Zn and In–Ga–Zn oxides read 0.45 to 0.75, and no oxide of Hf or Zr could be checked. Other temperatures are nearly unchecked, and the cold values can be much lower still, as Si₃N₄'s was at 100 K.", "at_300_k_w_per_m_k": 0.865, "along_x_y_and_z_at_300_k_w_per_m_k": [0.861, 0.876, 0.859], "by_temperature_w_per_m_k": {"100 K": 0.41, "150 K": 0.581, "200 K": 0.709, "250 K": 0.8, "300 K": 0.865, "400 K": 0.947, "500 K": 0.992, "600 K": 1.02}}, "dielectric_response": {"method": "Perturbation theory in r²SCAN+rVV10 by our DFT code, on a shifted 2×2×2 mesh, with the ions' part from the harmonic modes at Γ. One soft mode can dominate that part in a cell.", "known_error": "These weren't themselves checked against measurements. In 356 oxide cells both constants were a median 2% above those of a method in VASP, whose static constant erred by about 25% against measured oxides. That one was 1.6 to 1.8 times too high for five of nine films with much La or Zr, and only 0.4 to 0.6 of the four highest measured constants, those of Nb₂O₅, SrTa₂O₆, LaLuO₃ and a bismuth borate.", "electronic_dielectric_constant": 4.34, "static_dielectric_constant": 21.2, "mean_born_charges_e": {"Hf": 5.03, "O": -2.46, "Si": 3.54, "Y": 4.09, "Zr": 5.04}}, "run_times": ["r²SCAN+rVV10 relaxation, perturbation theory with a field and Allen–Feldman sums in our DFT code (101 atoms): 682 s on 16 vCPUs (AMD EPYC)."]}